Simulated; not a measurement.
{"formula": "Ta2MoB2", "space_group": "P4/mbm", "property": "optical response and colour of a metal", "method": {"name": "r²SCAN", "program": "dft", "known_error": "In our tests on 21 metals, its reflectance near 633 nm missed the measured one by 4 percentage points in the median, but by 19 to 28 in copper, TiN and AuAl₂, and in an earlier test by 38 in VN."}, "notes": ["The spectrum is that of independent particles, without local fields or spin–orbit coupling. The free electrons' damping isn't calculated, but taken as 0.1 eV. The transitions between bands are smeared by 0.1 eV, and their lifetimes, which would smooth peaks and dips, are left out.", "A reflectance is a flat surface's at normal incidence, and the colour is that of its mirror reflection in daylight. They and ε are means over polarisations. The film is free-standing and has that mean ε, and the sunlight is AM1.5G. The sphere is far smaller than the wavelength, and a value for a range is a mean over photon energy.", "The lowest plasmon is taken as the first energy at which ε₁ rises through zero with an ε₂ under 2, or under 5 if that zero is sharp. The strongest peak of energy loss can lie far higher. Over 8 eV ε₁ often grazes zero, so the plasmon can be many eV wide, and another zero could have counted. Its energy hasn't been tested against measurement."], "structure": {"cell": {"a": 6.089, "c": 3.268}, "sites": [["Ta", "4g", 0.1784, 0.6784, 0], ["Mo", "2b", 0, 0, 0.5], ["B", "4h", 0.3907, 0.8907, 0.5]], "relaxed_in": "r²SCAN", "starting_structure": "a calculated one from the Open Quantum Materials Database"}, "values": {"unscreened_plasma_energy_of_free_electrons_eV": 3.35, "least_unscreened_plasma_energy_over_polarisations_eV": 3.06, "polarisation_of_plasmon_and_onset": "along c", "lowest_plasmon_eV": 23.68, "interband_onset_eV": null, "reflectance_percent": {"450 nm": 51, "550 nm": 50, "633 nm": 55, "650 nm": 56}, "permittivity_at_633_nm": {"ε1": 3.4, "ε2": 25}, "interband_ε2": {"0.5 eV": 46, "0.75 eV": 43, "1 eV": 46, "1.25 eV": 41, "1.5 eV": 32, "2 eV": 24, "3 eV": 21, "5 eV": 14}, "colour_CIELAB": {"L*": 77, "a*": 4, "b*": 0, "C*": 4}, "sunlight_absorbed_by_an_opaque_piece_percent": 43, "daylight_through_a_10_nm_film_percent": 21, "width_of_hyperbolic_range_eV": 0.0, "absorption_of_a_small_sphere_in_water_um2_per_um3": {"400 to 700 nm": 10, "700 to 1350 nm": 3.8}, "mean_interband_ε2_from_800_to_2500_nm": 42}, "ground_state": {"method": "r²SCAN", "program": "dft", "energy_above_hull_meV_per_atom": 0, "magnetic_order": "none"}, "notes_on_the_results": {"notes": ["The free electrons' plasma energy is 3.35 eV (3.1 across c and 3.9 along c). The plasmon is given for light polarised along c, where the crystal conducts best. That polarisation's ε₁ first rises through zero at 0.70 eV, but with an ε₂ of 52 that is too damped to count as a plasmon. The lowest zero that is sharp, or has little loss, is the plasmon at 23.68 eV.", "For light polarised along c, the ε₂ of the transitions between bands is already over 1 at 0.3 eV, the lowest energy that is looked at, so no onset is given. A clear window, in which it stays under 1 just above the plasmon, is looked for only where the plasmon lies under 5 eV.", "The absorption of a small sphere of it in water has no strong, clear peak between 0.5 and 5 eV, but rises to 38 μm² per μm³ by 5 eV. The sphere's plasmon needs ε₁ near −3.5 and a small ε₂.", "From 4.51 eV to 4.92 eV, ε₁ is negative for one polarisation and positive for another, and that is the widest of several such stretches. But to count as hyperbolic it has to be larger in size than ε₂ in both, and no such range is 0.05 eV wide. Within that stretch it comes nearest at 4.83 eV, where ε is −1.8 + 14i across c and 2.3 + 17i along c."]}, "run_times": {"this_property": ["r²SCAN single point with independent-particle optics (10 atoms, 450 k-points, 70 empty bands, k·p interpolation between the k-points): 26 min on 4 vCPUs (AMD EPYC)."]}}